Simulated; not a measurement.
{"formula": "Sr2PdGa4Ge3", "space_group": "P-4m2", "property": "optical response and colour of a metal", "method": {"name": "r²SCAN", "program": "dft", "known_error": "In our tests on 21 metals, its reflectance near 633 nm missed the measured one by 4 percentage points in the median, but by 19 to 28 in copper, TiN and AuAl₂, and in an earlier test by 38 in VN."}, "notes": ["The spectrum is that of independent particles, without local fields or spin–orbit coupling. The free electrons' damping isn't calculated, but taken as 0.1 eV. The transitions between bands are smeared by 0.1 eV, and their lifetimes, which would smooth peaks and dips, are left out.", "A reflectance is a flat surface's at normal incidence, and the colour is that of its mirror reflection in daylight. They and ε are means over polarisations. The film is free-standing and has that mean ε, and the sunlight is AM1.5G. The sphere is far smaller than the wavelength, and a value for a range is a mean over photon energy.", "The lowest plasmon is taken as the first energy at which ε₁ rises through zero with an ε₂ under 2, or under 5 if that zero is sharp. The strongest peak of energy loss can lie far higher. Over 8 eV ε₁ often grazes zero, so the plasmon can be many eV wide, and another zero could have counted. Its energy hasn't been tested against measurement."], "values": {"unscreened_plasma_energy_of_free_electrons_eV": 3.8, "least_unscreened_plasma_energy_over_polarisations_eV": 1.49, "polarisation_of_plasmon_and_onset": "across c", "lowest_plasmon_eV": 13.22, "interband_onset_eV": null, "reflectance_percent": {"450 nm": 56, "550 nm": 59, "633 nm": 59, "650 nm": 58}, "permittivity_at_633_nm": {"ε1": -2.0, "ε2": 25}, "interband_ε2": {"0.5 eV": 88, "0.75 eV": 34, "1 eV": 28, "1.25 eV": 32, "1.5 eV": 24, "2 eV": 25, "3 eV": 15, "5 eV": 7.3}, "plasmonic_quality_−ε1/ε2_at_633_nm": 0.08, "colour_CIELAB": {"L*": 81, "a*": 1, "b*": 3, "C*": 3}, "sunlight_absorbed_by_an_opaque_piece_percent": 39, "daylight_through_a_10_nm_film_percent": 21, "width_of_hyperbolic_range_eV": 0.0, "absorption_of_a_small_sphere_in_water_um2_per_um3": {"400 to 700 nm": 14, "700 to 1350 nm": 4.7}, "mean_interband_ε2_from_800_to_2500_nm": 35}, "structure": {"cell": {"a": 4.516, "c": 10.371}, "sites": [["Sr", "2g", 0, 0.5, 0.2435], ["Pd", "1a", 0, 0, 0], ["Ga", "1c", 0.5, 0.5, 0.5], ["Ga", "1d", 0, 0, 0.5], ["Ga", "2g", 0, 0.5, 0.8782], ["Ge", "1b", 0.5, 0.5, 0], ["Ge", "2g", 0, 0.5, 0.6293]], "relaxed_in": "r²SCAN", "starting_structure": "a calculated one from the Alexandria database"}, "ground_state": {"method": "r²SCAN", "program": "dft", "energy_above_hull_meV_per_atom": 78, "magnetic_order": "none"}, "notes_on_the_results": {"notes": ["The free electrons' plasma energy is 3.80 eV (4.5 across c and 1.5 along c). The plasmon is given for light polarised across c, where the crystal conducts best. With the transitions between bands, the lowest plasmon lies at 13.22 eV, where that polarisation's ε₁ rises through zero and ε₂, with the free electrons' part, is 0.37.", "For light polarised across c, the ε₂ of the transitions between bands is already over 1 at 0.3 eV, the lowest energy that is looked at, so no onset is given. A clear window, in which it stays under 1 just above the plasmon, is looked for only where the plasmon lies under 5 eV.", "At 633 nm, by axis, ε is −5.3 + 27i across c and 4.6 + 23i along c. Depending on the polarisation, it reflects 62% across c and 53% along c, a contrast of 9 points.", "The absorption of a small sphere of it in water has no strong, clear peak between 0.5 and 5 eV, but rises to 71 μm² per μm³ by 5 eV. The sphere's plasmon needs ε₁ near −3.5 and a small ε₂.", "From 0.3 eV, the lowest energy that is looked at, to 2.82 eV, ε₁ is negative for one polarisation and positive for another. But to count as hyperbolic it has to be larger in size than ε₂ in both, and no such range is 0.05 eV wide. Within that stretch it comes nearest at 0.84 eV, where ε is −34 + 39i across c and 19 + 22i along c."]}, "run_times": {"this_property": ["r²SCAN single point with independent-particle optics (10 atoms, 294 k-points, 147-point k-mesh for the optics, 143 bands, k·p interpolation between the k-points): 1.7 min on 4 vCPUs (AMD EPYC)."]}}